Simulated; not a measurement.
{"formula": "NiSb2O4", "space_group": "P4_2/mbc", "property": "band gap", "method": {"name": "HSE06, without phonons or spin–orbit coupling, but for the values that name the coupling", "program": "dft", "known_error": "In our tests on 44 magnetic insulators of 3d metals, HSE06 missed the measured gap, mostly an edge of absorption, by 0.7 eV on average, and was usually too wide."}, "notes": ["Excitations within a partly filled d shell can absorb light far below this gap.", "That is with the moments along c, and is only an estimate, since a magnet's band edges may be other states in the two methods.", "The remaining notes are on the crystal's structure and ground state.", "r²SCAN+U can choose the wrong magnetic order, or give one to a crystal that really has none."], "values": {"band_gap_eV": 3.01, "gap_type": "indirect", "valence_top_at": "M", "conduction_bottom_at": "Γ", "least_direct_gap_eV": 3.18, "least_direct_gap_at": "Γ", "band_gap_with_spin_orbit_eV": 2.99, "sizes_of_the_largest_moments_within_atomic_spheres_μB": {"Ni": 1.72}}, "structure": {"cell": {"a": 8.436, "c": 5.948}, "sites": [["Ni", "4d", 0, 0.5, 0.25], ["Sb", "8h", 0.1645, 0.1725, 0], ["O", "8g", 0.1767, 0.6767, 0.25], ["O", "8h", 0.1367, 0.4011, 0]], "relaxed_in": "r²SCAN+U (U = 2.4 eV on Ni)", "starting_structure": "a measured one from the Crystallography Open Database"}, "ground_state": {"method": "r²SCAN+U", "program": "dft", "energy_above_hull_meV_per_atom": 0, "band_gap_eV": 2.44, "band_gap_with_spin_orbit_eV": 2.42, "magnetic_order": "antiferromagnetic"}, "notes_on_the_results": {"notes": ["The gap with spin–orbit coupling is HSE06's, less the 0.02 eV that the coupling takes from the gap in r²SCAN+U on this structure."]}, "run_times": {"this_property": ["HSE06 single point (28 atoms, 16 k-points, spin-polarised): 1.9 min on 16 vCPUs (AMD EPYC)."]}}